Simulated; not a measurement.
{"material": "amorphous SiO₂/largely crystalline HfO₂ with an oxide layer of 50% Cs and 50% Sc", "family": "dipole layers between amorphous silica and largely crystalline hafnia", "design": {"dopant": "Cs", "codopant": "Sc", "share": 50}, "added_cations_1e14_per_cm2": {"Cs": 3.63, "Sc": 3.63}, "method": "Learned potentials made this structure. NEP89 quenched the two films, and PET-MAD relaxed them, and then, with every mass set to 25 u, melted the middle of the stack at 5000 K, held it at 3200 K for 4.5 ps, cooled it to 1400 K in 9 ps and then to 100 K, and relaxed it. r²SCAN at 500 eV (PAW, Γ point, dipole correction) then relaxed it for up to 12 steps, towards 0.12 eV/Å. Atoms tagged 0 stayed where the potentials put them, and those tagged 2 moved as one body. The undoped stacks' and crystalline oxides' values were calculated beforehand in the DFT code, with the same PAW files. A threshold shift is the vacuum step of a blank, which is the same stack with a layer of HfO₂, less this stack's.", "check_against_measurements": "This method missed its check: for six elements, differences between mean shifts were 0.32 V off, where 0.25 was allowed and predicting no change gives 0.44. That supports a large change's direction, and not its size. The other quantities are unchecked. No measured shift was compared for Cs. Measured with Sc alone, in other stacks: −0.05 V for a whole film of its oxide, with fixed charge taken out (Adachi et al., ECS Transactions 11(4), 157, 2007).", "limits": "There is no silicon channel, gate metal or fixed charge, and the layer was put at the interface by hand. The potentials have no explicit long-range electrostatics. PET-MAD's energies favour large dipoles more than r²SCAN's do, so it probably exaggerates differences between layers. The slab's free faces can set its gap. The melt's height is fixed by an assumed volume for each oxide, which the added thickness mostly repeats.", "note": "This is one small glass. Its step scatters from glass to glass by 0.6 to 1.2 V, depending on the layer, so only the mean of many is a prediction. A state's shares are as the DFT code divides it among the atoms, and another division would give other shares.", "zero_of_the_shifts": "The blank only adds HfO₂ to HfO₂, which should shift nothing, yet its vacuum step lies 0.26 ± 0.05 V from that of the stack with no layer, for an unknown cause. So the zero of these shifts is unsure by about that much, and those from the blank were mostly more negative than the measured ones.", "threshold_shift_of_all_cells_V": {"mean": -1.004, "standard_error": 0.094, "cells": 127, "mean_from_the_stack_with_no_layer": -0.738}, "r2SCAN": {"vacuum_step_hafnia_less_silica_eV": 1.805, "slab_gap_eV": 2.538, "highest_filled_state_shares": {"O": 0.95, "Si": 0.0, "Hf": 0.05, "Cs": 0.0, "Sc": 0.0}, "lowest_empty_state_shares": {"O": 0.69, "Si": 0.29, "Hf": 0.0, "Cs": 0.01, "Sc": 0.0}, "threshold_shift_V": -3.39, "largest_force_left_eV_per_angstrom": 0.542, "dopants": {"Cs": {"effective_coordination_number": 6.19, "oxygen_bond_angstrom": 3.048, "share_of_its_oxygens_on_Si": 0.62, "share_of_its_oxygens_on_Hf": 0.42}, "Sc": {"effective_coordination_number": 4.7, "oxygen_bond_angstrom": 2.056, "share_of_its_oxygens_on_Si": 0.22, "share_of_its_oxygens_on_Hf": 0.89}}, "Si_O_Si_bridges": 46, "oxygens_on_one_Si": 4, "O_O_bonds": 0}, "structure_from_the_learned_potentials": {"cell_angstrom": [10.5, 10.5, 30.0], "elements": "O O Si O O O O Si O O O Si O O O Si O Si Si O O O O O O O Si O Si Si O O O Si O O Si O Si O Si O O O O Si O O Si O Si O O O O Si O O Si O O Si Si O O Si Si O Si Si O O O Hf O Hf O Hf Hf Hf Hf Hf O O O O O Hf O O O O O O O Hf O Hf O Hf O Hf O O Hf O Hf O Hf O O O Hf O O O O Hf O O O O O Hf O Hf Hf O O O Hf O Hf O O O O Hf O Hf O O O O O Cs Cs Cs Cs O O Sc O O O Sc O Sc O Sc", "tags": "0111011001111001111101001101100101010000011001100000110001111011000011011112221212222212111212112221222111221211112221221212112112111111222221211111111111111111", "positions_angstrom": [[8.967, 6.445, 8.476], [9.999, 10.413, 12.922], [2.295, 2.949, 12.008], [4.897, 6.698, 10.141], [9.405, 0.626, 8.362], [8.048, 6.011, 12.61], [9.314, 4.893, 10.64], [9.169, 3.607, 6.607], [5.308, 5.463, 5.648], [10.234, 4.62, 16.6], [8.063, 8.72, 12.804], [7.446, 7.384, 12.107], [3.464, 8.029, 11.988], [7.286, 8.563, 8.24], [1.901, 3.538, 7.889], [0.765, 0.489, 12.094], [8.402, 10.491, 10.796], [2.062, 4.361, 9.276], [9.623, 10.343, 9.727], [2.808, 9.55, 10.017], [4.008, 9.13, 7.728], [3.664, 4.649, 9.376], [6.119, 5.39, 8.081], [0.86, 5.498, 9.149], [4.672, 10.36, 11.706], [7.553, 0.835, 13.129], [3.455, 10.267, 8.724], [8.062, 3.348, 12.424], [3.286, 9.549, 11.561], [6.698, 5.622, 6.529], [3.082, 10.198, 5.567], [0.442, 0.355, 10.511], [2.336, 0.606, 7.9], [8.451, 10.243, 12.405], [7.866, 4.524, 6.182], [1.072, 1.994, 12.52], [9.377, 0.523, 6.735], [7.292, 7.122, 6.173], [1.704, 3.716, 6.286], [3.676, 7.601, 5.433], [1.979, 0.696, 6.305], [2.055, 10.076, 12.478], [5.877, 7.383, 12.449], [3.804, 6.419, 7.613], [4.608, 0.813, 9.247], [3.403, 5.037, 13.974], [6.05, 2.07, 11.348], [8.884, 2.026, 6.283], [8.414, 7.812, 9.15], [9.402, 3.874, 8.192], [4.685, 5.792, 8.804], [0.396, 0.261, 6.158], [1.699, 3.806, 10.763], [2.833, 3.606, 13.367], [2.661, 4.949, 5.723], [9.754, 5.168, 9.097], [0.123, 4.007, 5.925], [10.214, 4.794, 13.23], [6.862, 2.307, 12.782], [3.837, 5.646, 12.472], [7.698, 7.514, 10.537], [7.172, 8.71, 6.606], [8.965, 4.693, 12.256], [3.414, 2.039, 11.27], [8.358, 9.813, 6.237], [4.127, 9.036, 6.112], [3.829, 6.07, 6.03], [2.122, 2.226, 5.729], [4.546, 6.857, 11.722], [4.761, 1.265, 10.842], [5.762, 9.239, 5.94], [9.728, 8.747, 9.408], [1.977, 7.188, 18.93], [8.384, 5.565, 17.236], [8.981, 4.449, 18.986], [3.854, 9.378, 23.032], [0.353, 5.497, 24.512], [2.101, 1.542, 24.136], [3.738, 8.475, 19.088], [7.35, 4.134, 23.042], [5.646, 5.571, 20.481], [2.103, 6.794, 24.14], [9.092, 5.544, 22.561], [7.354, 7.942, 24.567], [9.09, 0.293, 22.549], [0.352, 7.94, 24.563], [3.814, 9.641, 20.855], [0.352, 4.131, 23.038], [7.357, 9.602, 20.866], [2.467, 4.768, 18.55], [7.333, 1.613, 20.676], [5.605, 8.264, 22.752], [7.301, 6.876, 20.551], [2.101, 5.543, 22.557], [3.757, 7.715, 17.168], [0.319, 8.361, 19.314], [7.35, 2.689, 24.565], [7.352, 9.38, 23.032], [9.099, 3.018, 22.749], [9.133, 5.749, 20.482], [9.101, 8.264, 22.748], [0.351, 9.379, 23.034], [7.347, 0.247, 24.507], [0.458, 4.414, 20.782], [7.462, 8.296, 19.142], [2.035, 9.715, 18.881], [9.098, 1.543, 24.135], [5.6, 3.017, 22.751], [2.074, 0.652, 20.391], [5.604, 5.546, 22.559], [0.291, 1.648, 20.683], [0.357, 6.932, 20.766], [2.396, 6.303, 17.014], [4.088, 6.893, 20.26], [3.854, 0.244, 24.505], [2.104, 3.014, 22.746], [0.352, 2.687, 24.558], [9.048, 0.553, 20.373], [5.599, 0.294, 22.547], [3.853, 7.938, 24.563], [7.349, 4.36, 20.947], [2.102, 8.264, 22.748], [9.1, 9.572, 18.876], [5.604, 6.793, 24.145], [4.091, 2.884, 16.886], [3.923, 3.046, 18.887], [5.6, 1.54, 24.135], [5.622, 9.35, 18.896], [3.788, 4.399, 20.895], [0.344, 0.246, 24.505], [5.624, 0.477, 20.355], [0.325, 9.624, 20.886], [2.155, 5.7, 20.391], [3.86, 1.641, 20.497], [1.992, 2.075, 18.813], [9.266, 7.037, 18.8], [7.349, 5.497, 24.523], [9.101, 6.794, 24.144], [3.849, 2.686, 24.565], [3.852, 4.13, 23.039], [2.099, 0.291, 22.552], [4.68, 5.084, 14.928], [3.852, 5.496, 24.514], [6.899, 6.923, 17.809], [5.556, 4.369, 18.947], [2.664, 0.438, 16.208], [0.72, 7.174, 11.781], [9.258, 2.038, 15.687], [6.035, 8.029, 15.408], [6.04, 2.659, 14.08], [8.64, 6.448, 15.504], [5.579, 3.574, 15.859], [7.272, 3.911, 16.868], [0.826, 7.231, 16.503], [9.08, 1.885, 18.774], [0.205, 3.042, 19.205], [2.223, 5.767, 14.812], [7.304, 3.03, 19.172], [5.662, 1.766, 18.776], [10.463, 5.824, 15.148]]}, "structure_after_r2SCAN": {"cell_angstrom": [10.5, 10.5, 30.0], "elements": "O O Si O O O O Si O O O Si O O O Si O Si Si O O O O O O O Si O Si Si O O O Si O O Si O Si O Si O O O O Si O O Si O Si O O O O Si O O Si O O Si Si O O Si Si O Si Si O O O Hf O Hf O Hf Hf Hf Hf Hf O O O O O Hf O O O O O O O Hf O Hf O Hf O Hf O O Hf O Hf O Hf O O O Hf O O O O Hf O O O O O Hf O Hf Hf O O O Hf O Hf O O O O Hf O Hf O O O O O Cs Cs Cs Cs O O Sc O O O Sc O Sc O Sc", "tags": "0111011001111001111101001101100101010000011001100000110001111011000011011112221212222212111212112221222111221211112221221212112112111111222221211111111111111111", "positions_angstrom": [[8.967, 6.445, 8.476], [10.018, 10.369, 12.882], [2.288, 2.881, 11.952], [4.945, 6.684, 10.131], [9.405, 0.626, 8.362], [7.911, 5.868, 12.532], [9.266, 4.869, 10.592], [9.169, 3.607, 6.607], [5.308, 5.463, 5.648], [10.444, 4.441, 16.162], [8.187, 8.628, 12.785], [7.474, 7.326, 12.108], [3.47, 7.922, 11.959], [7.286, 8.563, 8.24], [1.901, 3.538, 7.889], [0.794, 0.409, 12.056], [8.42, 10.438, 10.787], [2.056, 4.358, 9.272], [9.633, 10.319, 9.716], [2.833, 9.492, 9.991], [4.008, 9.13, 7.728], [3.656, 4.66, 9.373], [6.119, 5.39, 8.081], [0.86, 5.498, 9.149], [4.673, 10.286, 11.682], [7.515, 0.748, 13.112], [3.455, 10.267, 8.724], [8.166, 3.2, 12.327], [3.304, 9.451, 11.539], [6.698, 5.622, 6.529], [3.082, 10.198, 5.567], [0.477, 0.286, 10.471], [2.336, 0.606, 7.9], [8.462, 10.184, 12.4], [7.866, 4.524, 6.182], [1.082, 1.916, 12.462], [9.377, 0.523, 6.735], [7.292, 7.122, 6.173], [1.704, 3.716, 6.286], [3.676, 7.601, 5.433], [1.979, 0.696, 6.305], [2.071, 9.986, 12.448], [5.915, 7.496, 12.435], [3.804, 6.419, 7.613], [4.608, 0.813, 9.247], [3.396, 4.991, 13.859], [6.105, 1.986, 11.27], [8.884, 2.026, 6.283], [8.414, 7.812, 9.15], [9.402, 3.874, 8.192], [4.685, 5.792, 8.804], [0.396, 0.261, 6.158], [1.68, 3.709, 10.696], [2.788, 3.592, 13.27], [2.661, 4.949, 5.723], [9.754, 5.168, 9.097], [0.123, 4.007, 5.925], [10.231, 4.798, 13.071], [6.884, 2.257, 12.725], [4.153, 5.504, 12.46], [7.722, 7.494, 10.533], [7.172, 8.71, 6.606], [8.937, 4.625, 12.198], [3.438, 1.988, 11.261], [8.358, 9.813, 6.237], [4.127, 9.036, 6.112], [3.829, 6.07, 6.03], [2.122, 2.226, 5.729], [4.638, 6.826, 11.732], [4.781, 1.209, 10.849], [5.762, 9.239, 5.94], [9.739, 8.736, 9.349], [2.387, 6.692, 18.576], [8.549, 5.093, 16.895], [9.285, 3.88, 18.514], [4.156, 8.77, 22.551], [0.654, 4.889, 24.031], [2.403, 0.934, 23.654], [4.07, 7.963, 18.713], [7.651, 3.526, 22.561], [5.977, 5.007, 19.924], [2.404, 6.186, 23.659], [9.394, 4.936, 22.079], [7.656, 7.334, 24.086], [9.392, -0.314, 22.068], [0.654, 7.332, 24.082], [4.118, 9.081, 20.413], [0.653, 3.523, 22.556], [7.661, 9.021, 20.424], [2.741, 4.296, 18.068], [7.656, 1.016, 20.212], [5.906, 7.656, 22.27], [7.646, 6.296, 20.24], [2.403, 4.935, 22.076], [4.029, 7.344, 16.727], [0.613, 7.769, 18.702], [7.651, 2.081, 24.084], [7.653, 8.772, 22.551], [9.4, 2.41, 22.267], [9.455, 5.172, 20.036], [9.403, 7.656, 22.267], [0.652, 8.771, 22.553], [7.648, -0.361, 24.025], [0.763, 3.848, 20.339], [7.745, 7.714, 18.833], [2.372, 9.197, 18.414], [9.399, 0.935, 23.653], [5.902, 2.409, 22.27], [2.333, 0.056, 19.959], [5.905, 4.938, 22.078], [0.557, 1.075, 20.285], [0.649, 6.341, 20.179], [2.693, 5.942, 16.655], [4.45, 6.342, 19.84], [4.155, -0.364, 24.024], [2.405, 2.406, 22.264], [0.654, 2.079, 24.077], [9.366, -0.062, 19.92], [5.901, -0.314, 22.066], [4.154, 7.331, 24.082], [7.59, 3.739, 20.411], [2.404, 7.656, 22.267], [9.358, 8.981, 18.401], [5.905, 6.185, 23.664], [4.292, 2.251, 16.515], [4.156, 2.472, 18.536], [5.901, 0.932, 23.654], [5.954, 8.835, 18.466], [4.114, 3.811, 20.376], [0.645, -0.361, 24.024], [5.92, -0.062, 19.924], [0.635, 9.048, 20.354], [2.474, 5.15, 19.943], [4.129, 1.053, 20.073], [2.239, 1.537, 18.406], [9.454, 6.482, 18.358], [7.65, 4.889, 24.041], [9.402, 6.186, 23.663], [4.15, 2.078, 24.084], [4.154, 3.523, 22.558], [2.401, -0.316, 22.071], [4.32, 4.87, 15.142], [4.153, 4.888, 24.033], [6.958, 6.224, 17.668], [5.735, 3.844, 18.296], [2.858, -0.104, 15.848], [0.732, 7.128, 11.82], [9.706, 1.82, 15.367], [6.464, 8.168, 15.524], [5.994, 2.756, 13.9], [8.723, 6.321, 15.318], [5.644, 3.404, 15.883], [7.585, 3.41, 16.414], [1.046, 7.07, 16.446], [9.386, 1.295, 18.32], [0.478, 2.455, 18.852], [2.212, 5.959, 14.352], [7.625, 2.42, 18.724], [5.937, 1.255, 18.374], [10.584, 5.851, 14.947]]}, "run_times": ["melt and quench of 2 cells with the learned potential PET-MAD, 64 runs (160 atoms): 2,066 to 4,854 s each on 4 vCPUs (AMD EPYC, Intel Xeon).", "r²SCAN relaxation, 127 runs (160 atoms): 124 to 1,353 s each on 16 vCPUs (AMD EPYC, Intel Xeon).", "HSE06 single point, 4 runs (160 atoms): 469 to 1,361 s each on 16 vCPUs (AMD EPYC, Intel Xeon)."]}